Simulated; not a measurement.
{"formula": "Sr3Ir3Si2", "space_group": "Pnma", "property": "relaxed structure and formation energy", "method": {"name": "r²SCAN", "program": "our DFT code", "known_error": "On alloys and other crystals with few anions or none in our tests, it missed measured formation enthalpies by 0.05 eV per atom and volumes by 1.5% on average. Its competing phases and elements may have used any of our builds. Put on one zero, their energies agreed within 0.13 meV per atom in nine of ten, but about one magnetic run in fifty ended in another state."}, "notes": ["A learned potential took the relaxation's first steps, and DFT finished it. No distortion of lower symmetry was looked for, except any that an order of spins or orbitals brings, so the crystal may be unstable against one.", "The values with spin–orbit coupling rest on a further run, with no atom moved. All the others leave it out. In our tests on six compounds, our DFT code and VASP differed by 0.01 eV per atom on average in the coupling's effect on the formation energy.", "The hull is built from a list of measured and predicted phases of these elements, in the same method. Most of those were relaxed by a learned potential and then loosely by DFT, which in a few left the potential's cell as it was.", "In our tests the cohesive energies of 22 transition metals missed by 0.4 eV per atom on average, and a compound carries its elements' errors in proportion.", "The states at the Fermi level are averaged over about 0.1 eV.", "A label such as Sr1 counts that element's sites, in the structure's order.", "The formation energy is relative to fcc Sr (ferromagnetic in r²SCAN, unlike the real metal; the moments lower that metal by about 8 meV per Sr atom), fcc Ir and diamond Si.", "Our list of phases has no other structure of this formula, so none was compared."], "structure": {"cell": {"a": 7.966, "b": 14.605, "c": 6.023}, "sites": [["Sr", "4c", 0.1738, 0.25, 0.0827], ["Sr", "8d", 0.0204, 0.1104, 0.6306], ["Ir", "4c", 0.3241, 0.25, 0.5219], ["Ir", "8d", 0.1513, 0.0396, 0.1179], ["Si", "8d", 0.1344, 0.5921, 0.8772]], "relaxed_in": "r²SCAN", "before_relaxation": {"source": "a calculated one from the Alexandria database", "space_group": "Pnma", "cell": {"a": 8.004, "b": 14.682, "c": 6.058}, "sites": [["Sr", "4c", 0.1748, 0.25, 0.0848], ["Sr", "8d", 0.0216, 0.1104, 0.6307], ["Ir", "4c", 0.3238, 0.25, 0.5277], ["Ir", "8d", 0.1523, 0.0396, 0.1174], ["Si", "8d", 0.1337, 0.5928, 0.8763]]}}, "values": {"formation_energy_eV_per_atom": -0.653, "energy_above_hull_meV_per_atom": 55, "cohesive_energy_eV_per_atom": 5.16, "band_gap_eV": 0.0, "states_at_fermi_level_per_eV_per_atom": 0.43, "unenhanced_sommerfeld_coefficient_mJ_per_K2_per_mol_of_atoms": 1.01, "density_g_per_cm3": 8.49, "volume_Å3_per_atom": 21.9, "magnetic_order": "none", "formation_energy_with_spin_orbit_eV_per_atom": -0.626, "band_gap_with_spin_orbit_eV": 0.0, "states_at_fermi_level_with_spin_orbit_per_eV_per_atom": 0.44, "dimensions_of_bonding": 3, "is_polar": false, "nearest_neighbours_Å": {"Ir–Si": 2.4, "Sr–Ir": 2.86}, "neighbours": {"Sr1": "5 Ir (4 at 2.86 to 3.09 and 1 at 3.58 Å), 4 Si (2 at 3.29 and 2 at 3.38 Å) and 4 Sr (2 at 3.61 and 2 at 3.66 Å)", "Sr2": "7 Ir at 2.99 to 3.46 Å, 4 Si at 3.16 to 3.43 Å and 3 Sr (1 at 3.60, 1 at 3.61 and 1 at 3.66 Å)", "Ir1": "2 Si at 2.49 Å (136° apart) and 7 Sr at 2.86 to 3.58 Å", "Ir2": "3 Si (1 at 2.40, 1 at 2.41 and 1 at 2.44 Å), 6 Sr at 2.99 to 3.46 Å and 1 Ir at 3.03 Å", "Si": "4 Ir at 2.40 to 2.49 Å and 6 Sr at 3.16 to 3.43 Å"}, "shortest_distances_of_other_pairs_Å": {"Si–Si": 3.74}, "lowest_mixture_of_other_formulas": [{"formula": "SrIrSi", "space_group": "P4/nmm", "share_of_atoms": 0.75, "formation_energy_eV_per_atom": -0.824, "structure_is_from": "OQMD"}, {"formula": "SrIr", "space_group": "P6_3/mmc", "share_of_atoms": 0.25, "formation_energy_eV_per_atom": -0.361, "structure_is_by_analogy": true}], "energy_above_that_mixture_meV_per_atom": 55}, "notes_on_the_results": {"notes": ["No lower state came from starting with parallel or opposed spins."]}, "run_times": {"relaxation_and_ground_state": ["The learned potential PET-MAD, first guess at the structure, which DFT may not use (32 atoms): 12 s on 4 vCPUs (AMD EPYC).", "Our DFT code, r²SCAN single point, 12 runs: from 13 s (32 atoms, 48 k-points, light settings) to 89 s (64 atoms, 32 k-points, spin-polarised, light settings) on 16 vCPUs (Intel Xeon), summing to 8.2 min.", "Our DFT code, r²SCAN relaxation (32 atoms, 60 k-points, 6 steps): 66 s on 16 vCPUs (Intel Xeon).", "Our DFT code, r²SCAN single point with band energies (32 atoms, 105 k-points, bands at 84 k-points): 66 s on 16 vCPUs (Intel Xeon).", "Our DFT code, r²SCAN single point with density of states (32 atoms, 30 k-points, 240-point k-mesh for the density of states): 75 s on 16 vCPUs (Intel Xeon).", "Our DFT code, r²SCAN+SOC single point with density of states (32 atoms, 30 k-points, 240-point k-mesh for the density of states): 98 s on 16 vCPUs (AMD EPYC).", "Together these used 3.6 vCPU-hours."]}}